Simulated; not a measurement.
{"formula": "Ca2MnRh4Ge3", "space_group": "P-4m2", "property": "magnetic moments under pressure", "method": {"name": "r²SCAN, from cells of slightly less and more volume with the shape and atoms relaxed, at 0 K", "program": "dft", "known_error": "In our tests of r²SCAN on three strongly magnetic metals, the net moment's fall with pressure was within 12% of the measured one in two of them, but three times too small in YFe₂, and in 29 crystals whose d ln m/d ln V was 1 or more, another meta-GGA found no magnetic order in half, and typically differed by a factor of two in the rest."}, "notes": ["The remaining notes are on the crystal's structure and ground state.", "r²SCAN can give a metal moments that are too large, or that the real one lacks, and can choose the wrong order."], "structure": {"cell": {"a": 4.166, "c": 10.242}, "sites": [["Ca", "2g", 0, 0.5, 0.253], ["Mn", "1a", 0, 0, 0], ["Rh", "1c", 0.5, 0.5, 0.5], ["Rh", "1d", 0, 0, 0.5], ["Rh", "2g", 0, 0.5, 0.8661], ["Ge", "1b", 0.5, 0.5, 0], ["Ge", "2g", 0, 0.5, 0.6266]], "relaxed_in": "r²SCAN", "starting_structure": "a calculated one from the Alexandria database"}, "values": {"log_moment_slope_with_log_volume": 0.36, "hydrostatic_bulk_modulus_GPa": 124}, "ground_state": {"method": "r²SCAN", "program": "dft", "energy_above_hull_meV_per_atom": 4, "magnetic_order": "antiferromagnetic"}, "notes_on_the_results": {"notes": ["With 2% less and more volume (steps of 0.02 in ln V), and the shape and atoms relaxed, in the same magnetic order, the pressure changes by +2.60 and −2.37 GPa, which is a bulk modulus of 124 GPa. Each 1% of volume changes a by 0.36% and c by 0.28%.", "The integral of the spin density's size, which is 0.50 μB per atom, changes by −0.73% when squeezed and by +0.69% when stretched, so d ln m/d ln V is 0.36."]}, "run_times": {"this_property": ["r²SCAN relaxation in a fixed cell, 5 runs (20 atoms, 294 k-points, spin-polarised): from 43 s (1 step) to 3.1 min (2 steps) on 16 vCPUs, summing to 7.3 min."]}}